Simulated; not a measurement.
{"formula": "Mn4GaAlC2", "space_group": "P-6m2", "property": "Bader charges", "method": {"name": "r²SCAN, with Bader's analysis of the density", "program": "our DFT code", "known_error": "In our tests on over 100 crystals, our DFT code's and VASP's mean charges of an element differed by 0.01 e in the median, and by about 0.3 e at most, in perchlorates, where our DFT code's match a calculation with all the electrons."}, "notes": ["Sites are numbered by element in the order of the structure's list, and are given only where an element's atoms differ by 0.05 e or more.", "A Bader charge is not an oxidation state: in a salt it's usually smaller, and in an alloy it also counts how the atoms share the space.", "Our own script averages the atoms' charges, and gives any maximum of the density on a bond between two like atoms of a non-metal or metalloid to those atoms.", "Electrons between the atoms, as in an electride, count as an atom's unless the density has a maximum there.", "The remaining notes are on the crystal's structure and ground state.", "r²SCAN can give a metal moments that are too large, or that the real one lacks, and can choose the wrong order."], "structure": {"cell": {"a": 2.866, "c": 12.692}, "sites": [["Mn", "2g", 0, 0, 0.3338], ["Mn", "2h", "1/3", "2/3", 0.1632], ["Ga", "1a", 0, 0, 0], ["Al", "1d", "1/3", "2/3", 0.5], ["C", "2i", "2/3", "1/3", 0.2488]], "relaxed_in": "r²SCAN", "starting_structure": "a calculated one, made by putting other elements into a structure from the Materials Project or the Crystallography Open Database and relaxing it with the learned potential PET-OMat"}, "values": {"mean_charges_e": {"Mn": 0.67, "Ga": -0.3, "Al": 0.33, "C": -1.35}, "charges_of_unlike_sites_e": {"Mn1": 0.51, "Mn2": 0.83}, "mean_basin_volumes_Å3": {"Mn": 10.5, "Ga": 16.1, "Al": 13.8, "C": 9.2}}, "ground_state": {"method": "r²SCAN", "program": "our DFT code", "energy_above_hull_meV_per_atom": 4, "magnetic_order": "antiferromagnetic"}, "run_times": {"this_property": ["Our DFT code, r²SCAN single point with Bader charges (8 atoms, 1,156 k-points, spin-polarised): 39 s on 16 vCPUs (AMD EPYC)."]}}